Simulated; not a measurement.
{"reaction": "Si(OMe)3(hfac) → Si(OMe)3 + hfac", "what": "Loss of hfac from (hexafluoroacetylacetonato)trimethoxysilane as a radical, in the gas", "ligands": {"OMe": "methoxo", "hfac": "hexafluoroacetylacetonato"}, "about": "Each species is calculated as one uncharged molecule in vacuum, in its lowest form found, whatever its form in a real solid, liquid or vapour. Molecules are chosen to fill series, and some have never been made.", "series": ["Loss of X from Si(OMe)3X as a radical, in the gas", "Loss of hfac from Si(hfac)Z3 as a radical, in the gas"], "method": {"program": "The DFT code, in Gaussian basis sets, with all electrons and scalar relativity (X2C).", "structures": "Shapes, conformers and spins were searched with the learned potential OrbMol-v2. The lowest few of each spin were then relaxed in PBE0-D3(BJ), which also gave the harmonic vibrations. That used x2c-TZVPPall on C and H, and the energies' basis on other atoms.", "energies": "Single points on those structures, each with a search for lower electronic states, in x2c-TZVPPall (quadruple zeta from K on) with added diffuse functions, and with no counterpoise correction. Open shells are unrestricted, and so is a singlet where that lowers it. Each species has the spin that is lowest in ωB97M-V, which is the main method. ωB97M(2) is a double hybrid.", "CCSD(T)": "On restricted Hartree–Fock orbitals, in x2c-TZVPPall, plus MP2's change on going to x2c-QZVPPall with added diffuse functions. Hf to Hg instead have cc-pwCVTZ-PP and cc-pwCVQZ-PP, with core potentials. The valence is correlated, with any shells just under it, and the rest is frozen. It isn't extrapolated to a complete basis.", "thermal_terms": "An ideal gas at 1 bar, of rigid rotors with PBE0-D3(BJ)'s unscaled harmonic vibrations. The entropy of modes under about 100 cm⁻¹ is damped by Grimme's formula. Only one conformer counts, so entropies and free energies of floppy molecules are rough. All the methods share these terms, and the spin–orbit shift.", "charges_and_bond_orders": "Intrinsic charges and spin populations come from the DFT code's own form of intrinsic atomic orbitals, and bond orders are Wiberg–Mayer indices in similar orbitals.", "spin_orbit_coupling": "Only degenerate radicals' first-order lowering is counted, from their PBE0 orbitals, or for a free atom from the DFT code's built-in PBE atom."}, "check_against_measurements": "This reaction counts as unchecked, as the check had too few cases like it. On 36 measured main-group bond enthalpies (nearly all to H, halogens or alkyls, and none of them to Ga or In), ωB97M-V is off by a mean of 10 kJ/mol (3.1%), and passes the marks that were set beforehand.", "check_of_the_search": "Of 139 random reactions that were searched again, with 2.5 times the effort and other random starts, 0 of 263 species and 2 of 32 saddles came out over 4 kJ/mol lower. The largest fall in a barrier was 41 kJ/mol (13%). The reaction enthalpies moved by a mean of 0.1 kJ/mol (0.04%). That leaves out 1 whose repeat hadn't ended.", "products_less_reactants": {"enthalpy_at_298_K_kJ_per_mol": {"ωB97M-V": 472.3, "PBE0-D3(BJ)": 441.8, "r²SCAN-D4": 435.1, "ωB97M(2)": 467.0, "CCSD(T)": 470.6}, "agreement": "The 5 values agree on its sign. They span 37 kJ/mol, or 8% of ωB97M-V's.", "its_parts_kJ_per_mol": {"ωB97M-V electronic energy": 486.0, "spin–orbit shift": 0.0, "PBE0-D3(BJ) zero-point energy": -15.2, "heating to 298 K": 1.5}, "PBE0-D3(BJ)_entropy_at_298_K_J_per_mol_K": 215, "ωB97M-V_Gibbs_energy_at_1_bar_kJ_per_mol": {"298 K": 408, "500 K": 362, "700 K": 317}, "D3(BJ)_dispersion's_part_of_PBE0's_value_kJ_per_mol": 19.3}, "the_broken_bond_in_PBE0-D3(BJ)": {"ligand": "hfac", "binds": "by 1 of its 2 possible donor atoms", "distances_Å": {"Si–O": [1.667, 3.25]}, "sum_of_those_bonds'_orders": 0.64, "relaxed_force_constant_N_per_m": 377, "ligand's_intrinsic_charge_e": -0.53, "ligand's_Bader_charge_e": -0.86, "electronic_energy_to_part_the_unrelaxed_fragments_kJ_per_mol": 506, "their_relaxation_afterwards_kJ_per_mol": {"the rest": -10, "the ligand": -41}}, "ceilings_on_the_rate": {"method": "A rough ceiling, as no path was searched: the equilibrium constant, times the rate at which the two products would rejoin if every collision of hard spheres 5 Å across did so, and at most kT/h. A barrier to rejoining, a change of spin or the need to line up makes the real rate lower, perhaps by powers of ten. It's the forward rate alone, in the high-pressure limit, so a small molecule at a reactor's pressure can be far slower, and a surface far faster. The rates aren't checked against measurements, and an error of 10 kJ/mol changes one 8-fold at 300 °C. The methods share their entropies, whose error can be tenfold too, and isn't in the spread.", "200 °C": {"log10_of_the_rate_per_s": {"ωB97M-V": -31.0, "PBE0-D3(BJ)": -27.7, "r²SCAN-D4": -26.9, "ωB97M(2)": -30.5, "CCSD(T)": -30.9}, "spread_across_methods_in_powers_of_ten": 4.1, "in_ωB97M-V": {"set_by": "the products' parting", "ΔH_kJ_per_mol": 471, "log10_of_the_prefactor_of_exp(−ΔH/RT)_per_s": 21.0}}, "300 °C": {"log10_of_the_rate_per_s": {"ωB97M-V": -21.9, "PBE0-D3(BJ)": -19.1, "r²SCAN-D4": -18.5, "ωB97M(2)": -21.4, "CCSD(T)": -21.8}, "spread_across_methods_in_powers_of_ten": 3.4, "in_ωB97M-V": {"set_by": "the products' parting", "ΔH_kJ_per_mol": 470, "log10_of_the_prefactor_of_exp(−ΔH/RT)_per_s": 20.9}}, "400 °C": {"log10_of_the_rate_per_s": {"ωB97M-V": -15.5, "PBE0-D3(BJ)": -13.1, "r²SCAN-D4": -12.6, "ωB97M(2)": -15.1, "CCSD(T)": -15.4}, "spread_across_methods_in_powers_of_ten": 2.9, "in_ωB97M-V": {"set_by": "the products' parting", "ΔH_kJ_per_mol": 469, "log10_of_the_prefactor_of_exp(−ΔH/RT)_per_s": 20.9}}}, "species": [{"species": "Si(OMe)3(hfac)", "name": "(hexafluoroacetylacetonato)trimethoxysilane", "formula": "C8H10F6O5Si", "spin": "singlet", "starts_relaxed": {"by the learned potential": 40, "by DFT, until clearly higher": 3}, "in_PBE0-D3(BJ)": {"bonds_to_the_centre": [{"ligand": "OMe", "count": 3, "distances_Å": {"Si–O": 1.61}, "bond_order": 0.8, "relaxed_force_constant_N_per_m": 520, "ligand's_intrinsic_charge_e": -0.44}, {"ligand": "hfac", "count": 1, "binds": "by 1 of its 2 possible donor atoms", "distances_Å": {"Si–O": [1.667, 3.25]}, "sum_of_those_bonds'_orders": 0.64, "relaxed_force_constant_N_per_m": 377, "ligand's_intrinsic_charge_e": -0.53}], "angles_degrees": {"O–Si–O": [106, 107, 108, 110, 118]}, "centre's_charge_e": {"intrinsic": 1.83, "Bader": 3.28}, "dipole_moment_D": 2.11, "highest_filled_level_eV": -8.2, "orbital_gap_eV": 5.56, "zero_point_energy_kJ_per_mol": 517.9, "entropy_at_298_K_J_per_mol_K": 673, "strongest_harmonic_infrared_bands_[cm⁻¹,km/mol]": [[1158, 386], [1172, 440], [1225, 466], [1240, 597], [1295, 486]], "atoms_Å": "Si 0.000 0.000 0.000; C 2.520 0.901 -0.276; O 1.123 1.118 -0.287; H 2.831 0.387 0.636; H 3.009 1.874 -0.321; H 2.829 0.312 -1.143; C -0.219 -1.983 1.801; O 0.473 -0.871 1.273; H -1.152 -1.669 2.277; H -0.444 -2.714 1.021; H 0.417 -2.449 2.553; C -0.993 -0.767 -2.423; O -0.372 -1.027 -1.179; H -1.142 -1.724 -2.922; H -0.369 -0.126 -3.046; H -1.958 -0.278 -2.283; F -2.108 5.386 -1.707; C -0.966 4.701 -1.858; F -0.643 4.705 -3.138; F -0.013 5.351 -1.177; C -1.127 3.261 -1.309; O -0.961 2.330 -2.053; C -1.493 3.207 0.099; C -1.598 2.068 0.798; C -2.045 2.084 2.252; F -3.164 1.370 2.400; F -1.108 1.532 3.028; F -2.278 3.314 2.701; O -1.391 0.845 0.360; H -1.708 4.135 0.607"}}, {"species": "Si(OMe)3", "name": "trimethoxosilicon", "formula": "C3H9O3Si", "spin": "doublet", "⟨S²⟩_in_ωB97M-V": 0.751, "starts_relaxed": {"by the learned potential": 32, "by DFT, until clearly higher": 2}, "in_PBE0-D3(BJ)": {"bonds_to_the_centre": [{"ligand": "OMe", "count": 3, "distances_Å": {"Si–O": 1.635}, "bond_order": 0.82, "relaxed_force_constant_N_per_m": 456, "ligand's_intrinsic_charge_e": -0.45}], "angles_degrees": {"O–Si–O": [108]}, "centre's_charge_e": {"intrinsic": 1.34, "Bader": 2.45}, "centre's_intrinsic_spin_population": 0.73, "dipole_moment_D": 0.55, "highest_filled_level_eV": -5.62, "orbital_gap_eV": 3.81, "zero_point_energy_kJ_per_mol": 335.6, "entropy_at_298_K_J_per_mol_K": 427, "strongest_harmonic_infrared_bands_[cm⁻¹,km/mol]": [[823, 181], [1141, 726], [1209, 246], [3029, 204], [3098, 80]], "atoms_Å": "Si 0.000 0.000 0.000; C 1.445 -1.307 1.879; O 1.193 -0.985 0.527; H 1.682 -0.411 2.458; H 2.299 -1.983 1.908; H 0.588 -1.808 2.337; C 0.248 -0.805 -2.572; O 0.193 0.224 -1.608; H 0.373 -0.341 -3.551; H 1.093 -1.473 -2.386; H -0.674 -1.394 -2.581; C -0.594 2.602 0.453; O 0.165 1.447 0.743; H -0.453 2.915 -0.584; H -1.661 2.433 0.629; H -0.255 3.400 1.113"}}, {"species": "hfac", "name": "the neutral radical of the hexafluoroacetylacetonato ligand", "formula": "C5HF6O2", "smiles": "[O]C(=CC(=O)C(F)(F)F)C(F)(F)F", "spin": "doublet", "⟨S²⟩_in_ωB97M-V": 0.775}], "run_times": ["search over shapes, conformers and spins, with the learned potential OrbMol-v2, 3 runs (14 to 30 atoms): 38 to 215 s each on 4 vCPUs (AMD EPYC).", "PBE0-D3(BJ) relaxations and vibrations, in the DFT code (30 atoms): 575 s on 16 vCPUs (AMD EPYC).", "single points in four functionals, with PBE0's charges and bond orders, in the DFT code (30 atoms): 201 s on 16 vCPUs (AMD EPYC).", "PBE0-D3(BJ) relaxations and vibrations, in the DFT code, 2 runs (14 to 16 atoms): 60 to 222 s each on 8 vCPUs (AMD EPYC).", "single points in four functionals, with PBE0's charges and bond orders, in the DFT code, 2 runs (14 to 16 atoms): 38 to 73 s each on 8 vCPUs (AMD EPYC).", "CCSD(T) in a triple-zeta basis, and MP2 in a quadruple-zeta one, in the DFT code (30 atoms): 94 s on one H200.", "CCSD(T) in a triple-zeta basis, and MP2 in a quadruple-zeta one, in the DFT code (16 atoms): 532 s on 16 vCPUs (AMD EPYC).", "CCSD(T) in a triple-zeta basis, and MP2 in a quadruple-zeta one, in the DFT code (14 atoms): 47 s on one H100.", "PBE0-D3(BJ) single points of the two unrelaxed fragments, in the DFT code (14 atoms): 18 s on 8 vCPUs (AMD EPYC)."]}